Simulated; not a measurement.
{"property": "core-level binding energies and their shifts (XPS)", "surface": "bare monoclinic HfO₂(001)", "species": "CHF3 (trifluoromethane), adsorbed whole. 2 of its F are each bonded to 1 Hf of the surface. Within the slab 2 Hf–O bonds opened and 2 Hf–O bonds formed.", "structure_from": "r²SCAN+rVV10 in our DFT code relaxed it, after a search with a learned potential. It's the lowest structure found in which the adsorbate stays whole, and its reactions, which may lead lower, weren't searched for. In that functional it lies at -0.74 eV from the clean slab and the free adsorbate.", "series": ["Core levels after adsorption of the fluoromethanes on bare monoclinic HfO₂(001), changing the number of F", "Core levels after adsorption of compounds of C on bare monoclinic HfO₂(001), changing the ligands", "Core levels after adsorption of CHF3 on monoclinic HfO₂(001), changing how the surface is ended"], "slab": "The slab was cut from the bulk crystal, with 4 trilayers, of which the lowest is held. Its back is bare and relaxed. Here its cell has 64 O, 32 Hf, C, H and 3 F in all, on 1.06 nm², which makes 0.95 of the added species per nm². The clean face is metastable, as a rearranged form of a slab of 96 atoms lies about 0.4 eV lower in r²SCAN+rVV10.", "definition": "A binding energy is the energy that takes one electron out of that atom's core shell, with the other electrons relaxed and the nuclei held, as in the main line of an X-ray photoelectron spectrum (XPS). It counts from the clean face's vacuum level, with the substrate's own lines held where they are on the clean face, as spectra are aligned in practice. A measured spectrum counts from the sample's Fermi level, and so lies several eV lower, so it's the distances between the lines here, the substrate's included, that compare with one. A shift is this line less the other, so that a positive one is a higher binding energy. Its initial-state part is the change in the depth of the shell's Kohn–Sham level without a hole, and its final-state part is the rest, which is negative where the hole is better screened. Satellites, multiplets and vibrations are left out.", "method": "Plane-wave PAW DFT in VASP 6.6.1, in r²SCAN, HSE06 and PBEsol, all on that one structure, with a cutoff of 450 eV, real-space projectors, Gaussian smearing of 0.05 eV, the Γ point, and the Coulomb kernel cut off across the vacuum. The PAW files are O, Hf_sv_GW, C, H and F. Each energy is the difference of two self-consistent total energies, with and without the hole (ΔSCF). The hole is spherical and has no spin, and the rest of the core is frozen. The runs have no spin. The electron leaves the slab. Our own classical correction turns the thin slab, with a hole in every cell, into a thick solid with one hole. It treats the hole as a charge in a layered dielectric (after Komsa and Pasquarello, Phys. Rev. Lett. 110, 095505, 2013), whose permittivity is the slab's own answer to a field in r²SCAN. With a hole the bands' fillings are held, with few or no empty bands, so VASP's warnings of too few bands and of their order are expected. The energy is minimised until a step gains under 3 meV, or for at most 16 steps (twice, if those still gain over 30), in PBEsol from the ground state's orbitals, and then in each other functional from the last one's. That aims at the state which grows out of the ground state, though where the hole pulls an empty level down, electrons can drift into it. Charges are Bader's, from critic2, and count the hole's own. They're only a rough guide to a shift, since a hole makes its atom's basin swell, and the border between two atoms of one element moves easily. So a species' gain of Bader electrons overstates what the hole draws from the slab, most of all where its atom is bonded to the surface. A bond here is a distance within about 0.4 Å of the sum of two covalent radii.", "scale": "The calculation gives only differences, so each functional is made to match one measured line of each element, which no shift depends on: F 1s at 694.31 eV in HF gas (as given by Beach, 1985); C 1s at 290.84 eV in CH4 gas (as given by Wang and Chong, 2025); Hf 4f7/2 at 14.2 eV from the Fermi level in hafnium (as given by the X-Ray Data Booklet), with HSE06 made to match r²SCAN on HfCl4 gas instead; O 1s at 539.9 eV in H2O gas (as given by Ozaki et al., 2016). ", "known_errors": "Our lab check was on OH, water and small molecules on oxides, half of them on TiO₂. r²SCAN missed 14 measured shifts between two lines of one element in one sample by 0.30 eV on average, or 11% of their mean size (HSE06 by 0.31 eV and PBEsol by 0.29 eV), and by 1.1 at most, and had the right sign in 14 of the 14 of 0.2 eV or more. It missed 4 distances between lines of unlike elements by 0.34 eV on average, or 0.16% (HSE06 by 0.26 eV and PBEsol by 0.53 eV), and by 0.5 at most. That met our own marks. It had no case like this one, with such a species on this sort of substrate, so these values' errors may be larger. A transition metal's own line in a compound is less sure: r²SCAN missed 6 measured shifts of Ti, Cr, Fe and Co between gases by 0.45 eV on average, or 18% (HSE06 by 0.30 eV). The scale of Hf is set in a metallic crystal, and carries over to other materials less well. On such scales r²SCAN's binding energies of gases were off from measurements by -0.1 to +0.1 eV for Sn, -1.2 to -0.3 eV for Ti, -1.1 to -0.3 eV for Cr, +0.3 to +0.4 eV for Fe and +0.2 to +0.9 eV for Co (at most 0.3%), and no other element was tested. A distance between such a line and another element's has that error too, and shifts between like compounds should be surer. On the molecules by which we chose the PAW files, r²SCAN's shifts differed on average from those of all-electron PySCF, whose whole core relaxes, by 0.03 eV for F (3%; 8 molecules; 0.01 eV in the final-state part alone), 0.05 eV for C (1%; 10 molecules; 0.03 eV in the final-state part alone), 0.04 eV for Hf (2%; 3 molecules; 0.25 eV in the final-state part alone) and 0.03 eV for O (2%; 8 molecules; 0.05 eV in the final-state part alone). In tests on a few insulators and semiconductors, a line moved by 0.03 eV on average and 0.16 at most with the holes twice as far apart, at the same coverage (21 holes, in PBEsol); by 0.03 eV on average and 0.10 at most with a thicker slab (9 holes, in PBEsol); by 0.01 eV on average and 0.08 at most with a finer k-mesh (15 holes, in PBEsol); by 0.03 eV on average and 0.13 at most with a cutoff of 600 eV and exact projectors (9 holes, in r²SCAN). Between our thin slabs of one compound, the distance of the substrate's own lines from each other varies by up to about 0.4 eV (0.7 in SrTiO₃). No shift of a surface species from a free molecule was checked against measurements, and such a one also has the error of the face's vacuum level. The lines are for this coverage, and include the field of the species in the other cells. In three PBEsol tests outside metals, a quarter of the coverage moved a line by 0.14 to 0.37 eV, or 14 to 27% of the species' change to the vacuum level. A line also depends on its structure: bonds 0.02 Å shorter moved one molecule's Hf 4f by 0.22 eV.", "not_calculated": "The lines of 2 further sorts of atom in or beside the species.", "substrate": {"about": "Its own lines are of a hole on one atom near the clean slab's middle, which is only 5 Å under its outermost atoms, moved by their initial-state shifts to the mean of that element's atoms there.", "binding_energy_eV": {"Hf 4f7/2": {"r²SCAN": 22.11, "HSE06": 22.1, "PBEsol": 21.76}, "O 1s": {"r²SCAN": 536.05, "HSE06": 536.04, "PBEsol": 536.18}}, "standard_deviation_of_those_atoms'_levels_in_r²SCAN_eV": {"Hf": 0.02, "O": 0.19}, "electronic_permittivity_in_the_slab's_middle_in_r²SCAN": 4.2, "change_of_the_vacuum_level_from_the_clean_face's_in_r²SCAN_eV": -0.29}, "lines": [{"line": "F 1s", "atom": "F1", "which_is": "F in CHF3, bonded to C, and to Hf of the surface", "atoms_like_it_with_itself": 2, "bond_lengths_ang": {"C": [1.35], "surface Hf": [2.6]}, "height_over_the_clean_face's_outermost_heavy_atom_ang": 1.2, "binding_energy_eV": {"r²SCAN": 694.91, "HSE06": 694.92, "PBEsol": 694.79}, "shifts": [{"from": "free CHF3's F bonded to C", "eV": {"r²SCAN": 0.36, "HSE06": 0.35, "PBEsol": 0.24}, "initial-state_part_in_r²SCAN_eV": 2.05, "final-state_part_in_r²SCAN_eV": -1.69}], "in_r²SCAN": {"bader_charge_without_and_with_the_hole_e": [-0.67, 0.04], "species'_gain_of_bader_electrons_with_the_hole": 0.1, "range_of_the_like_atoms'_initial-state_shifts_from_this_one_eV": [0.0, 0.18], "correction_for_the_hole's_images_already_included_eV": 3.27}}, {"line": "C 1s", "atom": "C2", "which_is": "C in CHF3, bonded to H and 3 F", "atoms_like_it_with_itself": 1, "bond_lengths_ang": {"H": [1.09], "F": [1.31, 1.35, 1.4]}, "height_over_the_clean_face's_outermost_heavy_atom_ang": 1.6, "doubt": "Its energy was slow to settle, probably as electrons drifted into a level that the hole pulls down. So every functional's value may include some or all of that transfer, and a measured line may be split, or lie higher. ", "binding_energy_eV": {"r²SCAN": 299.13, "HSE06": 299.4, "PBEsol": 298.76}, "shifts": [{"from": "free CHF3's C bonded to H and 3 F", "eV": {"r²SCAN": 0.05, "HSE06": 0.15, "PBEsol": -0.09}, "initial-state_part_in_r²SCAN_eV": 1.72, "final-state_part_in_r²SCAN_eV": -1.67}], "in_r²SCAN": {"bader_charge_without_and_with_the_hole_e": [1.77, 0.85], "species'_gain_of_bader_electrons_with_the_hole": 0.2, "correction_for_the_hole's_images_already_included_eV": 3.27}}, {"line": "F 1s", "atom": "F3", "which_is": "F in CHF3, bonded to C", "atoms_like_it_with_itself": 1, "bond_lengths_ang": {"C": [1.31]}, "height_over_the_clean_face's_outermost_heavy_atom_ang": 2.7, "binding_energy_eV": {"r²SCAN": 695.19, "HSE06": 695.21, "PBEsol": 695.09}, "shifts": [{"from": "free CHF3's F bonded to C", "eV": {"r²SCAN": 0.64, "HSE06": 0.64, "PBEsol": 0.54}, "initial-state_part_in_r²SCAN_eV": 1.8, "final-state_part_in_r²SCAN_eV": -1.16}], "in_r²SCAN": {"bader_charge_without_and_with_the_hole_e": [-0.65, 0.09], "species'_gain_of_bader_electrons_with_the_hole": 0.11, "correction_for_the_hole's_images_already_included_eV": 3.47}}, {"line": "Hf 4f7/2", "atom": "Hf4", "which_is": "surface Hf bonded to 5 O, and to F of the species", "atoms_like_it_with_itself": 1, "bond_lengths_ang": {"O": [1.96, 1.98, 2.11, 2.11, 2.12], "species F": [2.6]}, "height_over_the_clean_face's_outermost_heavy_atom_ang": -0.9, "binding_energy_eV": {"r²SCAN": 22.02, "HSE06": 22.01, "PBEsol": 21.7}, "shifts": [{"from": "the substrate's own line", "eV": {"r²SCAN": -0.1, "HSE06": -0.09, "PBEsol": -0.06}, "initial-state_part_in_r²SCAN_eV": -0.3, "final-state_part_in_r²SCAN_eV": 0.2}], "in_r²SCAN": {"bader_charge_without_and_with_the_hole_e": [2.59, 2.73], "correction_for_the_hole's_images_already_included_eV": 2.84}}, {"line": "Hf 4f7/2", "atom": "Hf5", "which_is": "surface Hf bonded to 5 O, and to F of the species", "atoms_like_it_with_itself": 1, "bond_lengths_ang": {"O": [1.96, 1.99, 2.01, 2.06, 2.25], "species F": [2.35]}, "height_over_the_clean_face's_outermost_heavy_atom_ang": -1.4, "binding_energy_eV": {"r²SCAN": 22.39, "HSE06": 22.4, "PBEsol": 22.04}, "shifts": [{"from": "the substrate's own line", "eV": {"r²SCAN": 0.28, "HSE06": 0.3, "PBEsol": 0.29}, "initial-state_part_in_r²SCAN_eV": 0.07, "final-state_part_in_r²SCAN_eV": 0.21}], "in_r²SCAN": {"bader_charge_without_and_with_the_hole_e": [2.6, 2.76], "correction_for_the_hole's_images_already_included_eV": 2.8}}, {"line": "O 1s", "atom": "O6", "which_is": "surface O bonded to 4 Hf", "atoms_like_it_with_itself": 1, "bond_lengths_ang": {"Hf": [2.03, 2.12, 2.35, 2.41]}, "height_over_the_clean_face's_outermost_heavy_atom_ang": -2.8, "binding_energy_eV": {"r²SCAN": 536.06, "HSE06": 536.08, "PBEsol": 536.19}, "shifts": [{"from": "the substrate's own line", "eV": {"r²SCAN": 0.02, "HSE06": 0.03, "PBEsol": 0.01}, "initial-state_part_in_r²SCAN_eV": -0.02, "final-state_part_in_r²SCAN_eV": 0.04}], "in_r²SCAN": {"bader_charge_without_and_with_the_hole_e": [-1.35, -0.82], "correction_for_the_hole's_images_already_included_eV": 2.72}}, {"line": "O 1s", "atom": "O7", "which_is": "surface O bonded to 3 Hf", "atoms_like_it_with_itself": 2, "bond_lengths_ang": {"Hf": [2.01, 2.02, 2.12]}, "height_over_the_clean_face's_outermost_heavy_atom_ang": -2.7, "binding_energy_eV": {"r²SCAN": 535.96, "HSE06": 535.96, "PBEsol": 536.11}, "shifts": [{"from": "the substrate's own line", "eV": {"r²SCAN": -0.08, "HSE06": -0.08, "PBEsol": -0.07}, "initial-state_part_in_r²SCAN_eV": -0.17, "final-state_part_in_r²SCAN_eV": 0.09}], "in_r²SCAN": {"bader_charge_without_and_with_the_hole_e": [-1.27, -0.78], "correction_for_the_hole's_images_already_included_eV": 2.72}}, {"line": "Hf 4f7/2", "atom": "Hf8", "which_is": "surface Hf bonded to 6 O", "atoms_like_it_with_itself": 1, "bond_lengths_ang": {"O": [2.04, 2.05, 2.06, 2.2, 2.23, 2.27]}, "height_over_the_clean_face's_outermost_heavy_atom_ang": -0.8, "binding_energy_eV": {"r²SCAN": 21.91, "HSE06": 21.89, "PBEsol": 21.59}, "shifts": [{"from": "the substrate's own line", "eV": {"r²SCAN": -0.21, "HSE06": -0.21, "PBEsol": -0.16}, "initial-state_part_in_r²SCAN_eV": -0.39, "final-state_part_in_r²SCAN_eV": 0.18}], "in_r²SCAN": {"bader_charge_without_and_with_the_hole_e": [2.64, 2.78], "correction_for_the_hole's_images_already_included_eV": 2.86}}], "agreement_of_the_functionals": {"shifts_whose_sign_they_agree_on": 4, "shifts_whose_sign_they_disagree_on": 0, "other_shifts_within_0.1_eV_of_zero_in_one_or_more": 4, "their_mean_span": "0.08 eV, or 35% of the shifts' mean size"}, "clean_face's_top_atoms'_binding_energies_in_r²SCAN_eV": ["O bonded to 2 Hf, 0.3 Å deep: 535.15", "Hf bonded to 5 O, 0.9 Å deep: 22.14", "Hf bonded to 6 O, 1.1 Å deep: 21.97", "O bonded to 3 Hf, 1.7 Å deep: 536.33", "O bonded to 4 Hf, 2.0 Å deep: 536.36", "O bonded to 4 Hf, 2.6 Å deep: 536.13"], "structure": {"about": "In Å, with z along the outward normal. The atoms with lines are numbered, and the rest of the species and the slab's nearest atoms follow.", "cell_ang": [[10.179, 0.0, 0.0], [0.0, 10.368, 0.0], [0.0, 0.0, 23.0]], "atoms": ["F1 0.00 0.00 0.00", "C2 0.32 -1.27 0.32", "F3 -0.28 -1.58 1.44", "Hf4 0.88 1.13 -2.17", "Hf5 -1.52 -1.56 -2.59", "O6 2.77 4.56 -4.04", "O7 0.01 1.92 -3.94", "Hf8 -1.32 4.09 -2.06", "H 1.40 -1.41 0.31", "F -0.24 -2.07 -0.68", "O -2.50 -0.25 -1.51", "O -0.28 2.47 -1.33", "O 2.29 2.33 -2.89", "O -3.02 -2.84 -2.88", "Hf 1.33 3.19 -4.77", "O -2.32 -0.70 -4.23", "Hf -0.94 0.58 -5.11", "Hf 4.11 5.70 -5.05", "O -2.92 5.10 -1.31", "O 0.00 5.40 -1.19", "O 0.10 -0.49 -3.27", "O 2.37 -0.20 -1.49", "O 0.23 4.59 -3.55", "O -2.21 4.67 -4.01", "O -0.35 -3.04 -3.80", "O -2.75 2.50 -2.82", "Hf 1.57 5.58 -2.30", "Hf 3.97 3.29 -2.37", "O 0.20 2.08 -6.49", "O 5.25 4.66 -3.33", "O 3.12 4.77 -1.37", "O 2.48 6.94 -5.48", "O 3.27 4.89 -6.83", "O -2.50 1.87 -5.54"]}, "run_times": ["the ground state of a slab in VASP, in PBEsol and then r²SCAN and then HSE06, with its answer to a field (101 atoms): 1,910 s on 16 vCPUs (AMD EPYC).", "a core hole of a slab in VASP, in PBEsol and then r²SCAN and then HSE06, 8 runs (101 atoms): 924 to 1,432 s each on 16 vCPUs (AMD EPYC, Intel Xeon)."]}